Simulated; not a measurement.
{"formula": "CaPtGa2", "space_group": "Cmcm", "property": "shifts of the vibrations at Γ with pressure", "method": {"name": "harmonic modes at Γ, from force constants by perturbation theory in r²SCAN, in cells with 2% less and more volume, with the shape and atoms relaxed", "program": "The DFT code, with our own scripts for the modes and their slopes", "known_error": "In our only test on a metal, Sb, the slope was nearly twice the measured one, while in 14 insulators without moments, half of 62 measured slopes, all under 10 cm⁻¹ per GPa, were met within 0.4."}, "notes": ["A Grüneisen parameter is −d ln ν/d ln V, and a slope is that times the frequency over the bulk modulus, both at zero pressure and 0 K.", "In our tests, two codes' Grüneisen parameters differed by up to 0.15 for lines above 170 cm⁻¹, and mostly by up to 0.4 for those from 90 to 150, and none under 90 was compared. For a line near 90 cm⁻¹ that pressure softens fast, they were −5.9 and −4.4.", "In our tests on 20 non-magnetic metals in r²SCAN, 1.5 times the k-points along each axis changed the highest line's Grüneisen parameter by 3% or less in 18, and by 10 and 14% in the other two.", "The k-points can move a metal's low modes far: in our tests a denser mesh raised one by half in one metal, and made a large imaginary one real in another.", "The values leave out spin–orbit coupling."], "caution": "Some of these results are doubtful; see the notes after them.", "values": {"highest_mode_slope_cm-1_per_GPa": 6.0, "highest_mode_gruneisen_parameter": 1.6, "least_gruneisen_parameter_of_modes_from_50_cm-1": null, "modes": [{"frequency_cm-1": 78, "symmetry": "B1g", "allowed_in": "Raman", "gruneisen_parameter": 1.3, "slope_cm-1_per_GPa": 1.7, "kinetic_energy_and_motion": "Pt 79%, Ga 21%"}, {"frequency_cm-1": 83, "symmetry": "B3g", "allowed_in": "Raman", "gruneisen_parameter": 1.2, "slope_cm-1_per_GPa": 1.6, "kinetic_energy_and_motion": "Pt 54%, Ga 44%"}, {"frequency_cm-1": 84, "symmetry": "Ag", "allowed_in": "Raman", "gruneisen_parameter": 0.8, "slope_cm-1_per_GPa": 1.2, "kinetic_energy_and_motion": "Pt 82%"}, {"frequency_cm-1": 92, "symmetry": "B1u", "allowed_in": "infrared", "gruneisen_parameter": 1.8, "slope_cm-1_per_GPa": 2.7, "kinetic_energy_and_motion": "Ga 62%, Ca 25%"}, {"frequency_cm-1": 116, "symmetry": "Ag", "allowed_in": "Raman", "gruneisen_parameter": null, "slope_cm-1_per_GPa": null, "kinetic_energy_and_motion": "Ga 83%"}, {"frequency_cm-1": 120, "symmetry": "B3g", "allowed_in": "Raman", "gruneisen_parameter": 1.6, "slope_cm-1_per_GPa": 3.1, "kinetic_energy_and_motion": "Ga 85%"}, {"frequency_cm-1": 127, "symmetry": "B2u", "allowed_in": "infrared", "gruneisen_parameter": 1.8, "slope_cm-1_per_GPa": 3.8, "kinetic_energy_and_motion": "Ga 57%, Pt 43%"}, {"frequency_cm-1": 133, "symmetry": "B1u", "allowed_in": "infrared", "gruneisen_parameter": 0.9, "slope_cm-1_per_GPa": 2.1, "kinetic_energy_and_motion": "Ga 45%, Ca 35%, Pt 20%"}, {"frequency_cm-1": 139, "symmetry": "Au", "allowed_in": "neither Raman nor infrared", "gruneisen_parameter": 1.1, "slope_cm-1_per_GPa": 2.4, "kinetic_energy_and_motion": "Ga 100%"}, {"frequency_cm-1": 146, "symmetry": "B3u", "allowed_in": "infrared", "gruneisen_parameter": 1.4, "slope_cm-1_per_GPa": 3.3, "kinetic_energy_and_motion": "Pt 42%, Ca 39%, Ga 19%"}, {"frequency_cm-1": 147, "symmetry": "B1g", "allowed_in": "Raman", "gruneisen_parameter": 1.8, "slope_cm-1_per_GPa": 4.4, "kinetic_energy_and_motion": "Ca 61%, Ga 29%"}, {"frequency_cm-1": 148, "symmetry": "B3g", "allowed_in": "Raman", "gruneisen_parameter": 0.8, "slope_cm-1_per_GPa": 1.9, "kinetic_energy_and_motion": "Ga 51%, Pt 44%"}, {"frequency_cm-1": 157, "symmetry": "B2g", "allowed_in": "Raman", "gruneisen_parameter": 0.4, "slope_cm-1_per_GPa": 1.1, "kinetic_energy_and_motion": "Ga 100%"}, {"frequency_cm-1": 181, "symmetry": "B1u", "allowed_in": "infrared", "gruneisen_parameter": 0.95, "slope_cm-1_per_GPa": 2.8, "kinetic_energy_and_motion": "Ga 55%, Ca 30%"}, {"frequency_cm-1": 190, "symmetry": "B3g", "allowed_in": "Raman", "gruneisen_parameter": 1.66, "slope_cm-1_per_GPa": 5.2, "kinetic_energy_and_motion": "Ca 80%, Ga 20%"}, {"frequency_cm-1": 191, "symmetry": "B2u", "allowed_in": "infrared", "gruneisen_parameter": 1.52, "slope_cm-1_per_GPa": 4.7, "kinetic_energy_and_motion": "Ga 89%"}, {"frequency_cm-1": 191, "symmetry": "B3u", "allowed_in": "infrared", "gruneisen_parameter": 2.31, "slope_cm-1_per_GPa": 7.2, "kinetic_energy_and_motion": "Ca 50%, Ga 44%"}, {"frequency_cm-1": 198, "symmetry": "Ag", "allowed_in": "Raman", "gruneisen_parameter": 1.87, "slope_cm-1_per_GPa": 6.0, "kinetic_energy_and_motion": "Ga 91%"}, {"frequency_cm-1": 199, "symmetry": "B1g", "allowed_in": "Raman", "gruneisen_parameter": 1.73, "slope_cm-1_per_GPa": 5.6, "kinetic_energy_and_motion": "Ga 50%, Ca 38%"}, {"frequency_cm-1": 220, "symmetry": "B2u", "allowed_in": "infrared", "gruneisen_parameter": 1.47, "slope_cm-1_per_GPa": 5.3, "kinetic_energy_and_motion": "Ca 79%, Ga 16%"}, {"frequency_cm-1": 231, "symmetry": "Ag", "allowed_in": "Raman", "gruneisen_parameter": 1.6, "slope_cm-1_per_GPa": 6.0, "kinetic_energy_and_motion": "Ca 76%, Ga 18%"}], "bulk_modulus_GPa": 61, "percent_change_of_axes_for_1_percent_of_volume": {"a": -0.09, "b": 0.52, "c": 0.58}}, "structure": {"cell": {"a": 4.259, "b": 10.263, "c": 6.984}, "sites": [["Ca", "4c", 0, 0.0712, 0.25], ["Pt", "4c", 0, 0.7889, 0.25], ["Ga", "8f", 0, 0.3547, 0.0553]], "relaxed_in": "r²SCAN", "starting_structure": "a calculated one from the Materials Cloud three-dimensional crystals database, as copied in the data set Massive Atomic Diversity"}, "ground_state": {"method": "r²SCAN", "program": "dft", "energy_above_hull_meV_per_atom": 0, "magnetic_order": "none"}, "notes_on_the_results": {"notes": ["The line at 116 cm⁻¹ moves too unevenly on the two sides to have a single slope. Squeezing and stretching give Grüneisen parameters of 2.98 and 1.13. Any other figure for such a line is the mean of the two sides', and counts as no value.", "If it's really a metal, free electrons largely hide the infrared lines.", "A separate calculation of its harmonic spectrum, by frozen waves, found no imaginary mode at its own wavevectors."]}, "run_times": {"this_property": ["r²SCAN relaxation in a fixed cell, 8 runs (8 atoms, 576 k-points): from 11 s (2 steps) to 18 s (4 steps) on 16 vCPUs (AMD EPYC), summing to 1.9 min.", "r²SCAN DFPT Γ-point phonons with their ground state, 3 runs (8 atoms, 576 k-points): 7.5 to 8.9 min each on 16 vCPUs (AMD EPYC), summing to 24 min.", "Together these used 7.0 vCPU-hours."]}}